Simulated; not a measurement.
{"material": "amorphous SiO₂/largely crystalline HfO₂ with an oxide layer of 75% Li and 25% V", "family": "dipole layers between amorphous silica and largely crystalline hafnia", "design": {"dopant": "V", "codopant": "Li", "share": 75}, "added_cations_1e14_per_cm2": {"Li": 5.44, "V": 1.81}, "method": "Learned potentials made this structure. NEP89 quenched the two films, and PET-MAD relaxed them, and then, with every mass set to 25 u, melted the middle of the stack at 5000 K, held it at 3200 K for 4.5 ps, cooled it to 1400 K in 9 ps and then to 100 K, and relaxed it. r²SCAN at 500 eV (PAW, Γ point, dipole correction) then relaxed it for up to 12 steps, towards 0.12 eV/Å. Atoms tagged 0 stayed where the potentials put them, and those tagged 2 moved as one body. The undoped stacks' and crystalline oxides' values were calculated beforehand in the DFT code, with the same PAW files. A threshold shift is the vacuum step of a blank, which is the same stack with a layer of HfO₂, less this stack's.", "check_against_measurements": "This method missed its check: for six elements, differences between mean shifts were 0.32 V off, where 0.25 was allowed and predicting no change gives 0.44. That supports a large change's direction, and not its size. The other quantities are unchecked. No measured shift was compared for Li. No measured shift was compared for V.", "limits": "There is no silicon channel, gate metal or fixed charge, and the layer was put at the interface by hand. The potentials have no explicit long-range electrostatics. PET-MAD's energies favour large dipoles more than r²SCAN's do, so it probably exaggerates differences between layers. The slab's free faces can set its gap. The melt's height is fixed by an assumed volume for each oxide, which the added thickness mostly repeats.", "note": "This is one small glass. Its step scatters from glass to glass by 0.6 to 1.2 V, depending on the layer, so only the mean of many is a prediction. A state's shares are as the DFT code divides it among the atoms, and another division would give other shares.", "zero_of_the_shifts": "The blank only adds HfO₂ to HfO₂, which should shift nothing, yet its vacuum step lies 0.26 ± 0.05 V from that of the stack with no layer, for an unknown cause. So the zero of these shifts is unsure by about that much, and those from the blank were mostly more negative than the measured ones.", "threshold_shift_of_all_cells_V": {"mean": -0.813, "standard_error": 0.087, "cells": 126, "mean_from_the_stack_with_no_layer": -0.547}, "r2SCAN": {"vacuum_step_hafnia_less_silica_eV": -1.341, "slab_gap_eV": 3.357, "highest_filled_state_shares": {"O": 0.93, "Si": 0.04, "Hf": 0.01, "Li": 0.02, "V": 0.0}, "lowest_empty_state_shares": {"O": 0.29, "Si": 0.01, "Hf": 0.01, "Li": 0.01, "V": 0.68}, "threshold_shift_V": -0.484, "largest_force_left_eV_per_angstrom": 0.089, "dopants": {"Li": {"effective_coordination_number": 2.58, "oxygen_bond_angstrom": 1.92, "share_of_its_oxygens_on_Si": 0.47, "share_of_its_oxygens_on_Hf": 0.53}, "V": {"effective_coordination_number": 3.77, "oxygen_bond_angstrom": 1.701, "share_of_its_oxygens_on_Si": 0.38, "share_of_its_oxygens_on_Hf": 0.38}}, "Si_O_Si_bridges": 44, "oxygens_on_one_Si": 8, "O_O_bonds": 0}, "structure_from_the_learned_potentials": {"cell_angstrom": [10.5, 10.5, 28.0], "elements": "O Si O O O O O O Si Si O O O Si O O O Si O O Si O O O Si Si O Si Si Si Si O O O O O O Si Si O Si O Si O O O O O Si Si O O O Si O O O Si O O Si O Si O O Si Si O O O O O Hf O O O Hf O O O O O O O O O Hf O Hf O O O O O O O Hf O O O O O Hf O Hf O O O Hf O Hf Hf Hf O O O Hf O Hf Hf O O O Hf Hf O Hf O Hf O O Hf O O O Hf O Hf Hf Hf O Hf O O O O Li O O V Li Li Li O O O V Li O Li", "tags": "1100001100011111010100011011000110001000100101011100010010010101011010002121112222112222121221221112211112122222121211112112212221221111121221111111111111111111", "positions_angstrom": [[9.744, 5.218, 12.437], [0.742, 1.212, 9.375], [7.84, 9.416, 5.765], [8.157, 5.403, 7.554], [1.144, 0.239, 6.011], [3.814, 4.537, 5.752], [6.64, 8.859, 10.548], [6.525, 0.835, 9.861], [5.002, 1.686, 6.287], [2.759, 5.348, 6.714], [5.724, 2.92, 5.541], [7.41, 4.182, 11.691], [4.249, 9.822, 10.149], [6.778, 7.789, 11.775], [5.269, 7.285, 12.171], [1.891, 7.702, 17.035], [7.448, 3.324, 9.062], [8.581, 5.278, 11.368], [1.737, 1.59, 8.133], [3.398, 0.314, 12.513], [8.158, 5.497, 5.926], [0.932, 2.723, 5.813], [3.029, 6.828, 6.133], [9.266, 4.981, 9.911], [0.186, 9.152, 11.788], [9.995, 9.21, 8.817], [9.997, 8.694, 10.367], [10.37, 1.845, 12.046], [6.322, 9.556, 6.331], [4.019, 7.942, 6.749], [8.679, 4.283, 8.604], [5.055, 5.746, 10.158], [10.155, 8.235, 13.047], [1.177, 5.092, 6.613], [6.14, 9.698, 7.948], [0.122, 8.522, 5.768], [1.308, 0.066, 14.348], [4.744, 5.787, 8.611], [5.435, 4.437, 5.995], [9.903, 0.354, 8.866], [4.38, 5.991, 11.665], [5.652, 0.36, 5.67], [0.051, 3.935, 6.391], [2.815, 6.055, 11.838], [9.838, 3.474, 7.786], [5.325, 3.017, 10.387], [8.956, 8.503, 7.804], [1.879, 0.462, 10.259], [2.932, 10.11, 11.116], [6.198, 2.289, 9.217], [4.578, 7.365, 8.185], [5.369, 8.294, 5.917], [9.338, 4.465, 5.437], [8.809, 8.085, 14.115], [8.583, 6.984, 5.526], [2.973, 9.179, 6.658], [0.078, 2.267, 10.44], [1.333, 9.26, 6.615], [5.412, 1.902, 7.832], [5.995, 2.416, 12.908], [9.041, 8.372, 6.182], [7.515, 8.313, 13.128], [1.845, 1.586, 6.514], [10.42, 0.205, 12.072], [5.596, 4.886, 7.558], [5.909, 3.601, 11.797], [5.836, 9.882, 9.589], [3.397, 1.702, 6.104], [1.849, 8.901, 11.649], [3.217, 5.222, 8.297], [0.969, 8.95, 8.172], [6.674, 5.241, 5.297], [6.605, 7.752, 22.277], [1.507, 2.556, 18.704], [0.062, 6.013, 22.65], [1.542, 5.942, 18.87], [8.326, 9.496, 17.279], [9.481, 2.5, 18.955], [2.504, 9.509, 22.698], [5.308, 9.501, 22.647], [2.822, 4.254, 20.874], [0.103, 4.265, 20.687], [4.278, 9.48, 18.984], [7.118, 0.661, 16.97], [2.504, 6.003, 22.691], [8.078, 0.755, 20.886], [6.604, 0.752, 22.273], [7.75, 9.506, 22.703], [0.301, 4.257, 18.497], [0.109, 0.756, 20.69], [8.881, 9.283, 15.201], [0.054, 2.516, 22.641], [2.828, 0.754, 20.882], [4.271, 4.272, 17.038], [5.359, 7.746, 20.688], [8.081, 7.759, 20.892], [3.072, 9.45, 17.318], [4.225, 2.498, 19.018], [0.875, 2.754, 12.866], [5.351, 4.251, 20.681], [2.498, 2.508, 22.692], [7.876, 2.869, 15.177], [5.725, 0.743, 18.581], [9.51, 9.59, 19.004], [2.995, 2.461, 17.239], [0.111, 7.77, 20.698], [9.284, 4.298, 16.994], [8.075, 4.26, 20.88], [3.942, 6.003, 21.164], [7.745, 2.505, 22.692], [9.193, 6.009, 21.176], [1.354, 4.258, 22.27], [2.969, 5.98, 17.443], [5.357, 0.748, 20.686], [4.349, 7.651, 17.083], [5.307, 5.997, 22.642], [5.724, 7.718, 18.497], [9.676, 0.799, 16.953], [0.504, 7.756, 18.639], [8.46, 6.262, 17.061], [5.303, 2.504, 22.639], [9.486, 6.015, 18.962], [1.742, 4.313, 16.888], [1.36, 7.759, 22.28], [1.355, 0.758, 22.275], [4.259, 5.989, 19.058], [3.944, 9.504, 21.169], [7.75, 6.002, 22.701], [9.188, 2.509, 21.167], [6.768, 2.681, 18.39], [0.06, 9.517, 22.661], [3.938, 2.505, 21.162], [4.434, 0.794, 17.11], [7.137, 7.853, 16.966], [6.791, 9.483, 18.795], [8.351, 2.369, 17.149], [4.911, 4.668, 12.458], [6.6, 4.253, 22.269], [0.468, 0.742, 18.581], [9.197, 9.509, 21.181], [2.829, 7.757, 20.885], [5.496, 4.241, 18.61], [1.9, 0.682, 17.091], [9.691, 7.819, 17.172], [7.023, 0.488, 14.243], [8.739, 6.63, 14.925], [0.944, 4.547, 11.841], [3.052, 2.048, 15.077], [7.754, 6.654, 11.189], [7.464, 1.943, 13.742], [9.156, 4.96, 14.133], [1.947, 7.325, 12.691], [5.601, 0.213, 15.583], [6.769, 5.765, 18.222], [8.843, 2.012, 12.656], [1.576, 9.482, 18.839], [2.866, 0.484, 14.252], [1.846, 3.199, 14.279], [3.665, 9.818, 15.214], [10.216, 0.059, 15.227]]}, "structure_after_r2SCAN": {"cell_angstrom": [10.5, 10.5, 28.0], "elements": "O Si O O O O O O Si Si O O O Si O O O Si O O Si O O O Si Si O Si Si Si Si O O O O O O Si Si O Si O Si O O O O O Si Si O O O Si O O O Si O O Si O Si O O Si Si O O O O O Hf O O O Hf O O O O O O O O O Hf O Hf O O O O O O O Hf O O O O O Hf O Hf O O O Hf O Hf Hf Hf O O O Hf O Hf Hf O O O Hf Hf O Hf O Hf O O Hf O O O Hf O Hf Hf Hf O Hf O O O O Li O O V Li Li Li O O O V Li O Li", "tags": "1100001100011111010100011011000110001000100101011100010010010101011010002121112222112222121221221112211112122222121211112112212221221111121221111111111111111111", "positions_angstrom": [[9.86, 5.158, 12.364], [0.779, 1.164, 9.338], [7.84, 9.416, 5.765], [8.157, 5.403, 7.554], [1.144, 0.239, 6.011], [3.814, 4.537, 5.752], [6.718, 8.854, 10.551], [6.576, 0.825, 9.849], [5.002, 1.686, 6.287], [2.759, 5.348, 6.714], [5.724, 2.92, 5.541], [7.437, 4.211, 11.713], [4.316, 9.738, 9.963], [6.921, 7.741, 11.728], [5.438, 7.214, 12.193], [2.673, 7.649, 16.551], [7.448, 3.324, 9.062], [8.661, 5.24, 11.346], [1.737, 1.59, 8.133], [3.666, 0.36, 12.219], [8.158, 5.497, 5.926], [0.932, 2.723, 5.813], [3.029, 6.828, 6.133], [9.328, 4.922, 9.894], [0.409, 9.167, 11.697], [9.995, 9.21, 8.817], [10.073, 8.737, 10.363], [10.61, 1.86, 11.989], [6.322, 9.556, 6.331], [4.019, 7.942, 6.749], [8.679, 4.283, 8.604], [5.041, 5.733, 10.163], [10.478, 8.103, 12.857], [1.177, 5.092, 6.613], [6.14, 9.698, 7.948], [0.122, 8.522, 5.768], [1.868, -0.155, 14.188], [4.744, 5.787, 8.611], [5.435, 4.437, 5.995], [9.903, 0.354, 8.866], [4.456, 5.978, 11.704], [5.652, 0.36, 5.67], [0.051, 3.935, 6.391], [2.897, 6.089, 11.955], [9.838, 3.474, 7.786], [5.354, 2.992, 10.404], [8.956, 8.503, 7.804], [1.902, 0.33, 10.155], [3.058, 10.058, 10.946], [6.212, 2.275, 9.214], [4.578, 7.365, 8.185], [5.369, 8.294, 5.917], [9.338, 4.465, 5.437], [9.152, 7.97, 13.897], [8.583, 6.984, 5.526], [2.973, 9.179, 6.658], [0.3, 2.272, 10.408], [1.333, 9.26, 6.615], [5.412, 1.902, 7.832], [6.143, 2.37, 12.896], [9.041, 8.372, 6.182], [7.773, 8.218, 13.034], [1.845, 1.586, 6.514], [10.636, 0.201, 12.162], [5.596, 4.886, 7.558], [5.957, 3.571, 11.809], [5.919, 9.861, 9.568], [3.397, 1.702, 6.104], [2.047, 8.86, 11.547], [3.217, 5.222, 8.297], [0.969, 8.95, 8.172], [6.674, 5.241, 5.297], [7.465, 7.712, 21.827], [2.321, 2.534, 18.242], [0.921, 5.973, 22.2], [2.368, 5.891, 18.393], [9.082, 9.462, 16.937], [10.307, 2.463, 18.509], [3.363, 9.47, 22.248], [6.168, 9.461, 22.197], [3.682, 4.214, 20.424], [0.962, 4.225, 20.237], [5.086, 9.448, 18.528], [7.921, 0.641, 16.598], [3.364, 5.964, 22.242], [8.938, 0.715, 20.436], [7.464, 0.712, 21.824], [8.61, 9.466, 22.254], [1.124, 4.217, 18.024], [0.968, 0.716, 20.24], [9.346, 9.227, 14.881], [0.914, 2.477, 22.191], [3.687, 0.714, 20.432], [5.065, 4.223, 16.584], [6.218, 7.706, 20.239], [8.94, 7.719, 20.443], [3.849, 9.385, 16.88], [5.045, 2.451, 18.572], [1.071, 2.742, 12.884], [6.211, 4.211, 20.231], [3.358, 2.468, 22.242], [8.388, 2.942, 14.869], [6.514, 0.734, 18.127], [10.352, 9.554, 18.582], [3.789, 2.429, 16.789], [0.97, 7.73, 20.248], [10.077, 4.258, 16.531], [8.934, 4.22, 20.431], [4.802, 5.963, 20.714], [8.605, 2.466, 22.242], [10.052, 5.969, 20.727], [2.214, 4.218, 21.82], [3.776, 5.938, 16.962], [6.217, 0.708, 20.236], [5.138, 7.62, 16.636], [6.167, 5.957, 22.192], [6.486, 7.7, 18.087], [10.46, 0.766, 16.494], [1.312, 7.704, 18.17], [9.207, 6.207, 16.734], [6.163, 2.464, 22.19], [10.327, 5.963, 18.542], [2.518, 4.281, 16.393], [2.22, 7.719, 21.83], [2.214, 0.718, 21.825], [5.053, 5.951, 18.6], [4.803, 9.465, 20.719], [8.61, 5.962, 22.252], [10.047, 2.47, 20.717], [7.582, 2.666, 17.99], [0.92, 9.477, 22.211], [4.798, 2.465, 20.713], [5.237, 0.776, 16.633], [7.908, 7.81, 16.654], [7.58, 9.47, 18.421], [9.138, 2.336, 16.747], [4.926, 4.607, 12.47], [7.46, 4.213, 21.819], [1.271, 0.698, 18.114], [10.056, 9.469, 20.731], [3.688, 7.717, 20.436], [6.283, 4.198, 18.167], [2.721, 0.635, 16.694], [10.461, 7.774, 16.74], [7.616, 0.506, 13.943], [9.191, 6.52, 14.667], [1.112, 4.648, 11.816], [3.582, 2.037, 14.68], [7.859, 6.621, 11.066], [7.774, 2.028, 13.494], [9.498, 4.674, 14.08], [1.97, 7.377, 12.775], [6.227, 0.027, 15.139], [7.56, 5.714, 17.871], [9.027, 2.128, 12.304], [2.386, 9.416, 18.385], [3.366, 0.425, 13.99], [2.359, 3.287, 14.052], [4.366, 9.78, 14.783], [10.605, 0.068, 14.632]]}, "run_times": ["melt and quench of 2 cells with the learned potential PET-MAD, 64 runs (160 atoms): 2,052 to 5,844 s each on 4 vCPUs (AMD EPYC, Intel Xeon).", "r²SCAN relaxation, 127 runs (160 atoms): 99 to 671 s each on 16 vCPUs (AMD EPYC, Intel Xeon).", "HSE06 single point, 4 runs (160 atoms): 463 to 882 s each on 16 vCPUs (AMD EPYC, Intel Xeon)."]}